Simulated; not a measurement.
{"subject": "Diffusion of one Mn adatom on Ni(111) under 1.5% of biaxial tension", "series": ["Adatoms on Ni(111) under 1.5% of biaxial tension, in which the adatom changes", "Mn adatoms on Ni(111), under strain, in which the biaxial strain changes"], "substrate": "The cell has Ni₆₄ and one adatom, in 10.20 × 10.20 Å at 60°, and is 22.0 Å high. It was cut from the fcc crystal (a = 3.554 Å in RPBE), with close-packed rows along x, and its lowest 32 atoms are held. In RPBE the slab's moments of over 0.3 μB are all parallel. The clean slab was relaxed in each semilocal method, also from one random shake, which found nothing lower by over 0.02 eV. No other reconstruction was tried, whatever the real face does.", "method": {"RPBE": "Plane-wave PAW in the DFT code, with a cutoff of 420 eV (the middle of a smooth one), 3 × 3 k-points centred on Γ, Gaussian smearing of 0.15 eV extrapolated to zero, and a dipole correction. Spin is collinear, with a free moment. Each site and saddle is converged to 0.03 eV/Å on DFT's own forces, and each saddle's DFT curvature along its path is negative or nearly zero, unless a doubt says otherwise. Forces had an SCF tolerance of 1e-6 eV an atom, which is looser than the default. Each energy had the default, and the program's search for lower electronic states. In a magnetic slab that search keeps the order of the slab's moments.", "r²SCAN+rVV10": "Converged in the same way at its own lattice constant (-2.5%), with a cutoff of 510 eV. Its points began at RPBE's, and it had no search of its own for other sites or paths.", "search": "The learned potential PET-OMat-S v1.0.0, corrected to this case's 10 RPBE points, proposed the structures. From 6 unlike places it found 2 sites and traced 2 paths between sites, and 4 exchanges with one surface atom, of which DFT followed the lowest if it came within about 0.6 eV of the hops. Every energy here is DFT's, but which sites a saddle joins, and the stability of each point in other directions, rest on that corrected potential. An exchange that DFT didn't follow can still end far below the adatom's lowest site.", "left_out": "The energies have no zero-point or thermal part, and no spin–orbit coupling. The cell is neutral, and the surface has no defects but those named."}, "known_errors": ["No measurement on a strained, capped, alloyed or partly covered metal was compared. Against 87 measured barriers on flat faces, mostly of metals, r²SCAN+rVV10's median error is 26% (0.08 eV), more often too high than too low, which misses our mark of 20%. Between cases that share an adatom or a substrate and differ by over 0.1 eV, it has the right order in 169 of 186 pairs, with a mean error of 47% of the mean difference. The measurements have errors too, and those of different laboratories sometimes differ severalfold. On the 67 that all three have, the median errors are 25% in r²SCAN+rVV10, 26% in PBEsol and 19% in RPBE.", "Against 26 measured adsorption energies of metal atoms, nearly all on metals, r²SCAN+rVV10's median error is 26% (0.53 eV; always guessing the measured median gives 15%), and it binds too strongly in 21. That misses our mark of 10%.", "A harder search from other starts, begun on another potential, was made for 24 random cases of this sort. It changed none of 31 barriers by over 0.03 eV, and 2 more had a value in only one of the searches. Rearranged structures are only met by chance, and it met one over 0.1 eV below the usual search's lowest in 1 of those cases. In one its lowest site was 1.6 eV (20%) higher.", "In 15 random cases on flat metals, two more layers with a finer k-mesh and more vacuum changed barriers by a mean of 0.01 eV (2% of their mean size) and at most 0.03 eV, and adsorption energies by a mean of 0.04 eV (1% or less of their mean size) and at most 0.14 eV. In 1 case the larger cell gave no barrier. In one more the two cells' lowest sites were unlike structures, 2.8 eV apart.", "In 11 random cases on flat metals, a wider cell changed barriers by a mean of 0.01 eV (3% of their mean size) and at most 0.07 eV, and adsorption energies by a mean of 0.04 eV (1% of their mean size) and at most 0.11 eV. In one more the two cells' lowest sites were unlike structures, 1.1 eV apart."], "meanings": "An adsorption energy is from the clean slab and the free atom, and is negative where the atom binds. A barrier for hopping is the highest saddle on the lowest route that was found from the adatom's lowest site to a copy of it, less that site's energy. A structure counts as rearranged, and not as a site, if an atom of the slab has left its place, or if the adatom lies over 2 Å below where it would touch the slab from above (by covalent radii).", "energies_eV": {"barrier for hopping, in the easiest direction": {"RPBE": 0.065, "r²SCAN+rVV10": 0.078}, "adsorption energy": {"RPBE": -2.904, "r²SCAN+rVV10": -3.428}}, "rates_per_second": {"about": "At 25, 100, 250 and 400 °C, for crossing one copy of that saddle from the site that its barrier counts from, by transition-state theory with no tunnelling or recrossing. Every method takes RPBE's prefactors, which treat the adatom alone, on a held slab, as a quantum harmonic oscillator. The prefactors haven't been checked against measurements, and an error of 0.1 eV in a barrier changes a rate 49-fold at 25 °C and 5.6-fold at 400 °C.", "hopping, in the easiest direction": {"prefactor": "1.8e12, 1.8e12, 1.8e12, 1.8e12 (from vibrations of 2.4, 2.4 and 5.9 THz at the site, and 3.2 and 5.9 THz across the saddle)", "RPBE": "1.4e11, 2.4e11, 4.3e11, 5.9e11", "r²SCAN+rVV10": "8.6e10, 1.6e11, 3.2e11, 4.7e11"}}, "routes_in_RPBE": {"barrier for hopping, in the easiest direction": "Routes of this height span the whole plane. On the corrected potential one of them has 2 moves, of 1.5 and 1.5 Å, and advances by (1.3, 2.2) Å."}, "sites_and_saddles_in_RPBE": {"lowest site": {"place": "an hcp hollow (above an atom of the second layer)", "nearest_neighbours_A": "2 Ni at 2.41, 1 Ni at 2.42", "height_over_the_clean_slab's_outermost_atom_A": 1.88, "most_displaced_atom_of_the_slab": "Ni, by 0.04 Å", "adatom's_Bader_charge_e": 0.5, "adatom's_Hirshfeld_moment_muB_along_the_top_layer's": 4.37, "change_in_the_work_function_eV": -0.65, "atoms_around_the_adatom_A": "Mn 0.00 0.00 0.00; Ni -1.31 0.75 -1.88; Ni 1.31 0.75 -1.88; Ni 0.00 -1.52 -1.88; Ni 0.00 2.93 -1.86; Ni -2.54 -1.47 -1.86; Ni 2.54 -1.47 -1.86; Ni 0.00 -0.01 -3.89"}, "saddle of the hop": {"energy_over_the_lowest_site_eV": 0.065, "place": "a bridge", "nearest_neighbours_A": "2 Ni at 2.35, 1 Ni at 2.77", "height_over_the_clean_slab's_outermost_atom_A": 1.89, "most_displaced_atom_of_the_slab": "Ni, by 0.08 Å", "adatom's_Bader_charge_e": 0.51, "adatom's_Hirshfeld_moment_muB_along_the_top_layer's": 4.4, "change_in_the_work_function_eV": -0.66, "adatom's_rough_share_of_the_motion_along_the_path": 0.98, "atoms_around_the_adatom_A": "Mn 0.00 0.00 0.00; Ni -1.34 -0.08 -1.93; Ni 1.35 -0.08 -1.92; Ni 0.00 2.08 -1.83; Ni 0.00 -2.25 -1.83; Ni -2.55 2.13 -1.88; Ni 2.56 2.13 -1.88; Ni -2.56 -2.29 -1.88; Ni 2.56 -2.29 -1.88; Ni 0.00 -0.82 -3.91"}, "other site 1": {"energy_over_the_lowest_site_eV": 0.032, "place": "an fcc hollow (above no atom of the second layer)", "nearest_neighbours_A": "3 Ni at 2.42", "height_over_the_clean_slab's_outermost_atom_A": 1.91, "most_displaced_atom_of_the_slab": "Ni, by 0.03 Å", "adatom's_Bader_charge_e": 0.51, "adatom's_Hirshfeld_moment_muB_along_the_top_layer's": 4.39, "change_in_the_work_function_eV": -0.67, "atoms_around_the_adatom_A": "Mn 0.00 0.00 0.00; Ni 0.00 1.50 -1.90; Ni -1.30 -0.75 -1.90; Ni 1.30 -0.75 -1.90; Ni -2.54 1.47 -1.88; Ni 2.54 1.47 -1.88; Ni 0.00 -2.94 -1.88; Ni -1.27 0.73 -3.92; Ni 1.27 0.73 -3.92; Ni 0.00 -1.47 -3.92"}}, "clean_surface": {"work_function_eV": {"RPBE": 4.81, "r²SCAN+rVV10": 4.9}, "top_layer's_d_band_centre_from_the_Fermi_level_eV": {"RPBE": {"Ni": -1.37}}, "largest_Hirshfeld_moment_of_an_atom_muB": {"RPBE": 0.71, "r²SCAN+rVV10": 0.85}}, "free_atom": {"moment_muB": {"RPBE": 5.0, "r²SCAN+rVV10": 5.0}}, "run_times": ["r²SCAN+rVV10 relaxation of a bulk metal in the DFT code (1 atoms): 9 s on 8 vCPUs (AMD EPYC).", "r²SCAN+rVV10 relaxation of a clean slab (64 atoms): 590 s on 16 vCPUs (AMD EPYC).", "RPBE relaxation of a bulk metal in the DFT code (1 atoms): 8 s on 8 vCPUs (AMD EPYC).", "RPBE relaxation of a clean slab, 2 runs (64 atoms): 48 to 397 s each on 16 vCPUs (AMD EPYC, Intel Xeon).", "search for sites and paths on the learned potential PET-OMat-S v1.0.0 (65 atoms): 61 s on 8 vCPUs (Intel Xeon).", "RPBE single points that steer the search in the DFT code, 3 runs (65 atoms): 14 to 29 s each on one H100.", "search for sites and paths on the learned potential PET-OMat-S v1.0.0, corrected to the DFT points so far, 2 runs (65 atoms): 79 to 106 s each on 8 vCPUs (AMD EPYC, Intel Xeon).", "RPBE points that settle a minimum, and its search for lower states, in the DFT code, 2 runs (65 atoms): 27 to 38 s each on one H100.", "RPBE points that settle a saddle, and its search for lower states, in the DFT code (65 atoms): 36 s on one H100.", "RPBE single point of a clean slab, with the search for lower states, in the DFT code (64 atoms): 233 s on 16 vCPUs (Intel Xeon).", "RPBE states of a free atom in the DFT code (1 atoms): 13 s on 8 vCPUs (AMD EPYC).", "RPBE single points for the adatom's vibrations in the DFT code, 2 runs (65 atoms): 26 to 34 s each on one H100.", "r²SCAN+rVV10 single point of a clean slab, with the search for lower states, in the DFT code (64 atoms): 931 s on 16 vCPUs (Intel Xeon).", "r²SCAN+rVV10 states of a free atom in the DFT code (1 atoms): 39 s on 8 vCPUs (AMD EPYC).", "r²SCAN+rVV10 points that settle a minimum, and its search for lower states, in the DFT code, 2 runs (65 atoms): 57 to 60 s each on one H100.", "r²SCAN+rVV10 points that settle a saddle, and its search for lower states, in the DFT code (65 atoms): 54 s on one H100."]}